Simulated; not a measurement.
{"formula": "Mg8RhBi2", "space_group": "C2/m", "property": "Bader charges", "method": {"name": "r²SCAN, with Bader's analysis of the density", "program": "our DFT code", "known_error": "In our tests on over 100 crystals, our DFT code's and VASP's mean charges of an element differed by 0.01 e in the median, and by about 0.3 e at most, in perchlorates, where our DFT code's match a calculation with all the electrons."}, "notes": ["Sites are numbered by element in the order of the structure's list, and are given only where an element's atoms differ by 0.05 e or more.", "A Bader charge is not an oxidation state: in a salt it's usually smaller, and in an alloy it also counts how the atoms share the space.", "Our own script averages the atoms' charges, and gives any maximum of the density on a bond between two like atoms of a non-metal or metalloid to those atoms.", "Electrons between the atoms, as in an electride, count as an atom's unless the density has a maximum there.", "The values leave out spin–orbit coupling."], "structure": {"cell": {"a": 15.694, "b": 4.527, "c": 7.945, "beta": 116.17}, "sites": [["Mg", "4i", 0.136, 0, 0.3694], ["Mg", "4i", 0.1584, 0, 0.9148], ["Mg", "4i", 0.381, 0, 0.8869], ["Mg", "4i", 0.4935, 0, 0.2805], ["Rh", "2a", 0, 0, 0], ["Bi", "4i", 0.3251, 0, 0.3481]], "relaxed_in": "r²SCAN", "starting_structure": "a calculated one from the Alexandria database"}, "values": {"mean_charges_e": {"Mg": 1.35, "Rh": -5.96, "Bi": -2.41}, "charges_of_unlike_sites_e": {"Mg1": 1.41, "Mg2": 1.31, "Mg3": 1.25, "Mg4": 1.42}, "mean_basin_volumes_Å3": {"Mg": 9.2, "Rh": 68.0, "Bi": 55.8}}, "ground_state": {"method": "r²SCAN", "program": "our DFT code", "energy_above_hull_meV_per_atom": 111, "magnetic_order": "none"}, "run_times": {"this_property": ["Our DFT code, r²SCAN single point with Bader charges (11 atoms, 384 k-points): 26 s on 16 vCPUs (Intel Xeon)."]}}